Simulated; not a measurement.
{"formula": "CrO2", "space_group": "P4_2/mnm", "property": "surface energy and work function", "of": {"face": "(1 0 0)", "termination": "O, with Cr at 0.87 Å beneath it as cut"}, "method": {"name": "r²SCAN on a slab", "program": "dft", "known_error": "In our r²SCAN tests on four faces of Fe and Ni, work functions were 0.25 to 1.0 eV too low, and Fe's mean surface energy matched measurement; other magnets' are untested."}, "notes": ["The slab was started in the crystal's magnetic order, and no other was tried at the face.", "The surface stress is rough: in our test on one face of a metal, it went from 0.8 to 1.9 N/m with the mesh and the thickness.", "The moments are sizes, for each element's outermost atoms, however deep those lie. Each is within a sphere whose radius is about 0.4 of its atom's shortest bond, so a change in that bond at the face changes the value by that alone.", "The cut breaks 15.6 Cr–O (1.88 Å) bonds per nm², for the two new faces together.", "The slab's atoms weren't shaken in DFT, so any distortion that orders the orbitals at the face may have been missed. In our tests with a U on six faces whose ions have a choice of orbitals, shaking lowered two surface energies, by 12 and 23%.", "The slab is bare and stoichiometric. A learned potential (PET-OMat) chose its cut and starting positions, from which r²SCAN relaxed it. A reconstruction may have been missed, and no other thickness was tried.", "The remaining notes are on the crystal's structure and ground state.", "Without a U, r²SCAN can turn an insulating oxide or halide with moments into a metal.", "r²SCAN can give a metal moments that are too large, or that the real one lacks, and can choose the wrong order."], "caution": "Some of these results are doubtful; see the notes after them.", "values": {"surface_energy_J_per_m2": 1.33, "work_function_eV": 6.48, "tensile_surface_stress_averaged_over_directions_N_per_m": 2.0, "outer_atoms_move_out_from_slab_middle_A": {"O": 0.05}, "moment_within_spheres_of_topmost_atoms_μB": {"Cr": 1.59}, "their_moment_within_spheres_in_the_crystal_μB": {"Cr": 1.83}}, "structure": {"cell": {"a": 4.403, "c": 2.913}, "sites": [["Cr", "2a", 0, 0, 0], ["O", "4f", 0.3027, 0.3027, 0]], "relaxed_in": "r²SCAN", "starting_structure": "a measured one from the Crystallography Open Database", "slab": {"atoms": 18, "thickness_A": 13.2, "surface_cell": {"a": 2.91, "b": 4.4, "gamma": 90.0}}}, "ground_state": {"method": "r²SCAN", "program": "dft", "energy_above_hull_meV_per_atom": 0, "magnetic_order": "ferromagnetic"}, "notes_on_the_results": {"notes": ["In r²SCAN+U (U = 1 eV on Cr) the crystal is a metal. Here it's relaxed and cut without the U, which our slabs keep only for closed shells, or for magnets with a clear gap. The slab's d or f electrons may still have settled in other orbitals than the crystal's, which isn't checked directly."]}, "run_times": {"this_property": ["The learned potential PET-OMat, first guess at the structure, which DFT may not use (6 atoms): 17 s on 4 vCPUs (Intel Xeon).", "The learned potential PET-OMat, screening and relaxations of candidate slabs, 3 runs (at most 96 atoms): from 27 s (1 face) to 5.7 min (13 faces) on 16 vCPUs (AMD EPYC), summing to 6.6 min.", "r²SCAN relaxation in a fixed cell, 3 runs (spin-polarised, cell with vacuum): from 35 s (24 atoms, 78 k-points, 5 steps) to 6.1 min (48 atoms, 36 k-points, 9 steps) on 16 vCPUs (AMD EPYC), summing to 7.3 min.", "r²SCAN single point, 6 runs (spin-polarised): from 11 s (6 atoms, 3,705 k-points) to 4.8 min (48 atoms, 78 k-points, cell with vacuum) on 16 vCPUs (AMD EPYC), summing to 6.9 min.", "Together these used 5.6 vCPU-hours.", "These runs were for 3 cuts of its faces together."]}}